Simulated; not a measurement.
{"property": "capture of carriers at a defect's level", "host": "rutile SnO₂", "formula": "SnO2", "space_group": "P4_2/mnm", "defect": "P on a site of O", "symbol": "P_O", "level": "(+7/+6)", "method": "Every value is calculated by DFT, and not measured, in our plane-wave PAW DFT code. Each is under its method's name: the screened hybrid HSE06; DD-r²SCAN, which is r²SCAN with a share of 1/ε∞ = 0.243 of unscreened exact exchange; the middle-range hybrid HISS; or plain r²SCAN, whose gap is too narrow. The cell has 120 sites, on r²SCAN's lattice, with one mean-value k-point and smooth cutoffs centred on 510 eV (HSE06 and HISS) and 540 eV (DD-r²SCAN and r²SCAN). Each charge's start came from a search of many sites, shapes and spins in r²SCAN and HSE06. HSE06 relaxed those starts. To find two states that a downhill path joins, one charge's structure is then given the other charge and relaxed. Each method relaxed both states at those spins, and followed each along the line through the minima, with closed shells kept unpolarised. Lower electronic states were searched for at both minima's structures, and not at the other points. The points take a looser SCF tolerance than the default, which moved a test's energy by under 0.2 meV. Where the carrier leaves its orbital on the defect, the difference of the two curves is extended as a straight line. Levels have Kumagai and Oba's correction (Phys. Rev. B 89, 195205), and count from that method's own band edges. The ions beyond the cell are added, as a second vibration that a point charge displaces, to the relaxation energies, Huang–Rhys factors, light, barriers and cross-sections. Cross-sections follow Alkauskas, Yan and Van de Walle (Phys. Rev. B 90, 075202), on each method's anharmonic curves. All take HSE06's electron–phonon coupling with the bands within 26 meV of the edge, uncorrected for the cell's charge, and a point charge's Sommerfeld factor at HSE06's harmonic mean mass. That analysis is by our own code. There is no spin–orbit coupling, dispersion term, vibrational entropy or narrowing of the gap by vibrations.", "lab_check": {"result": "This kind missed most of the marks that were set before it was compared with measurements. Only its levels passed. The figures are HSE06's, mostly for Si, Ge and GaN, and no gate oxide or silicon nitride was checked.", "levels": "Passed in HSE06 and DD-r²SCAN, and missed in the other two. 55 of 57 were found, and missed by 0.13 eV on average (10% of the gap), and by up to 0.67. DD-r²SCAN's missed by 0.13, HISS's by 0.18 and r²SCAN's by 0.28. Differences within a host missed by 0.14 eV, which is 90% of their mean size, though those over 0.2 eV had the right sign in 93% of pairs. The only three in oxides (Ga₂O₃ and ZnO) were all about 0.4 eV too shallow (34 to 71% of their depth). HSE06's gaps of GaN and AlN are 8% too narrow, and the other hybrids' 5 to 16% too wide. Oxides' gaps may be further off.", "relaxation_energies": "Missed. 20 were too large by 0.17 eV on average (53% of the measured mean), as an offset and not a factor, and the other hybrids' were larger still. In GaN about 0.07 eV of that comes from how the measured ones are defined. Changes within a host were good to 28%, and those over 0.1 eV had the right sign in 96% of pairs. Ten phonon energies were 37% too low, largely as they leave out the ions beyond the cell.", "light": "Missed. All 16 energies were too low, by 0.45 eV on average (17%; DD-r²SCAN's missed by 12% and HISS's by 11%) and by up to 1.3 in ZnO, though changes over 0.2 eV within a host all had the right sign. Ten widths in GaN were within 11% on average, but their order was unreliable.", "cross_sections": "Missed badly. 30 of 44 got a value. The 16 that release under three times their relaxation energy were off by a median factor of 10, and by up to 10⁵. The other 14 were off by a median factor of about 6,000, and by up to 10¹⁰ or more, nearly all too low, as were all 7 at attractive centres.", "barriers": "Missed. The cross-sections' own had a value for only 11, which missed by 0.02 eV on average, or as much as their size. Of the 16 classical barriers on the curves, 8 were under 0.1 eV, and the rest were 0.12 to 2.3 eV. So a high barrier or a small cross-section here doesn't show that the real capture is slow."}, "known_error": "A random sample, of 69 levels of 25 defects, was repeated in HSE06 in a cell about twice as large, at one k-point. In gaps over 2 eV the levels moved by 0.3% of the gap on average, the relaxation energies by 1.5% of their mean and the barriers by 5% of theirs. In narrower gaps those were 1.3%, 7% and 27%, the last mostly in a few cases. Cross-sections typically moved under twofold, but at worst by over 10⁵ (in Ge). By the later, fuller set of those repeats, about one in nine distances between the minima, and one in seven Huang–Rhys factors, moved by 10% or more. Searching 26 crossings in all coordinates changed their barriers by about 20% of their mean, and lowered 5 by over 0.1 eV. In a small cell, VASP's HSE06 repeated 172 sums of the two relaxation energies to 0.3% of their mean in the wider gaps, and to 0.5% in the narrower. In one more it ended in another electronic state, and was 55% higher. A barrier that rests on an extended curve is rough. Searching 47 defects again, with three times the random moves, found a state that was over 0.1 eV lower at 5 of their 154 stable charges (3%), all in oxides.", "definitions": "Q is the mass-weighted distance along the straight line from the higher charge's minimum (x = 0) to the lower's (x = 1). A charge's relaxation energy is its energy at the other's structure above its own minimum. Its phonon energy is from the cell's curvature along Q about that minimum, and its Huang–Rhys factor counts the phonons in its relaxation. A barrier on the curves is the least classical energy at which the two states meet, with the carrier at its band's edge. Tunnelling or a crossing off the line can make a real activation energy far lower, and a repulsive centre's field adds to it. Marcus's is (released − λ)²/4λ, for the mean relaxation energy λ, where the two are within twofold. A capture is inverted if it releases more than the final charge's relaxation energy. Light's energies are vertical ones, between the level and that band's edge. They're given where they lie in the gap and both charges keep the carrier on the defect, and don't show that it glows. A width is at half height, for a Gaussian. It takes one vibration along the line for all those in the cell, and so is narrower than they would give wherever soft and stiff ones both take part. A cross-section is for direct capture by many phonons alone, into one final structure, and is the coefficient over √(3kT/m), with the density-of-states mass. It leaves out capture through excited or hydrogen-like states, other vibrations, Auger capture and light, so a real one can be far larger. The carrier is taken to be in its band, though many oxides trap holes by themselves. A host's atom between the sites, with an empty site beside it, has sometimes just swung aside by about 1 Å, with its bonds whole. A small v is a vacancy.", "notes_with_values_in_HSE06_unless_they_name_another_method": ["Some of these results are doubtful; see the notes after them."], "band_gap_eV": {"HSE06": 2.86, "DD-r²SCAN": 3.99, "HISS": 4.05, "r²SCAN": 1.78}, "level_above_valence_band_eV": {"HSE06": 1.37, "DD-r²SCAN": 1.97, "HISS": 2.23, "r²SCAN": 0.37}, "distance_between_the_minima_u½Å": {"HSE06": 3.2, "DD-r²SCAN": 3.55, "HISS": 3.47, "r²SCAN": 3.07}, "longest_move_of_an_atom_Å": {"HSE06": 0.17, "DD-r²SCAN": 0.2, "HISS": 0.22, "r²SCAN": 0.14}, "part_of_each_relaxation_energy_from_ions_beyond_the_cell_eV": 0.28, "states": [{"charge": 7, "net_spin_μB": 0, "structure_in_HSE06": "One Sn lies between the sites, with 4 O at 1.90 to 2.00 Å. One P lies between the sites, with 4 O at 1.53 to 1.59 Å. A 6-fold site of Sn is empty, 1.70 Å from the Sn and 1.73 Å from the P. A 3-fold site of O is empty, 5.80 Å from the Sn and 2.88 Å from the P. The two empty sites are 4.26 Å apart. Those two atoms are 3.42 Å apart.", "relaxation_energy_eV": {"HSE06": 0.87, "DD-r²SCAN": 1.06, "HISS": 1.14, "r²SCAN": 0.79}, "phonon_energy_meV": {"HSE06": 22, "DD-r²SCAN": 22, "HISS": 24, "r²SCAN": 21}, "Huang_Rhys_factor": {"HSE06": 31.0, "DD-r²SCAN": 38.0, "HISS": 39.0, "r²SCAN": 28.0}}, {"charge": 6, "net_spin_μB": 1, "structure_in_HSE06": "One Sn lies between the sites, with 4 O at 1.90 to 2.00 Å. One P lies between the sites, with 4 O at 1.53 to 1.60 Å. A 6-fold site of Sn is empty, 1.77 Å from the Sn and 1.67 Å from the P. A 3-fold site of O is empty, 5.87 Å from the Sn and 2.96 Å from the P. The two empty sites are 4.26 Å apart. Those two atoms are 3.43 Å apart.", "relaxation_is_a_rough_one_from_an_extended_curve_in": "HSE06, DD-r²SCAN, HISS and r²SCAN", "relaxation_energy_eV": {"HSE06": 0.61, "DD-r²SCAN": 0.82, "HISS": 0.87, "r²SCAN": 0.58}, "phonon_energy_meV": {"HSE06": 17, "DD-r²SCAN": 20, "HISS": 22, "r²SCAN": 17}, "Huang_Rhys_factor": {"HSE06": 23.0, "DD-r²SCAN": 30.0, "HISS": 31.0, "r²SCAN": 21.0}}], "electron_capture": {"reaction": "P_O(+7) + e⁻ → P_O(+6)", "centre": "attractive", "energy_released_eV": {"HSE06": 1.49, "DD-r²SCAN": 2.02, "HISS": 1.82, "r²SCAN": 1.41}, "barrier_rests_on_an_extended_curve_in": "HSE06, DD-r²SCAN, HISS and r²SCAN", "barrier_on_the_curves_eV": {"HSE06": "0.2 to 0.3, by where the extension begins", "DD-r²SCAN": "0.3 to 0.5, by where the extension begins", "HISS": "0.1 to 0.3, by where the extension begins", "r²SCAN": "0.2 to 0.3, by where the extension begins"}, "Marcus's_barrier_eV": {"HSE06": 0.19, "DD-r²SCAN": 0.31, "HISS": 0.16, "r²SCAN": 0.19}, "absorbed_light_that_frees_the_carrier_eV": {"HSE06": 2.37, "DD-r²SCAN": 3.08, "HISS": 2.95}, "no_cross_section": "No usable electron–phonon coupling was obtained."}, "hole_capture": {"reaction": "P_O(+6) + h⁺ → P_O(+7)", "centre": "repulsive", "energy_released_eV": {"HSE06": 1.37, "DD-r²SCAN": 1.97, "HISS": 2.23, "r²SCAN": 0.37}, "barrier_on_the_curves_eV": {"HSE06": 0.05, "r²SCAN": 0.04}, "Marcus's_barrier_eV": {"HSE06": 0.13, "DD-r²SCAN": 0.28, "HISS": 0.38, "r²SCAN": 0.04}, "emitted_light_eV": {"HSE06": 0.5, "DD-r²SCAN": 0.91, "HISS": 1.1}, "its_width_at_0_K_eV": {"DD-r²SCAN": 0.48, "HISS": 0.5}, "doubts_on_the_cross_section": "The coupling along the line is very weak, as it is where symmetry forbids it, so other vibrations, or a band just past the edge, may carry the capture. A point charge overstates the repulsion of so heavy or weakly screened a carrier.", "direct_multiphonon_cross_section_at_300_K_cm²": {"HSE06": "under 1e-24", "DD-r²SCAN": "under 1e-24", "HISS": "under 1e-24", "r²SCAN": "under 1e-24"}, "in_HSE06": {"coupling_eV_per_u½Å": 0.0027, "coupling_taken_at": "P_O(+6)", "Sommerfeld_factor_at_300_K": 1.9e-14}}, "agreement_between_methods": {"the_level_lies": {"in the gap's lower half": "HSE06, DD-r²SCAN and r²SCAN", "in the gap's upper half": "HISS"}, "the_electron's_capture_is": {"inverted": "HSE06, DD-r²SCAN, HISS and r²SCAN"}, "the_hole's_capture_is": {"inverted": "HSE06, DD-r²SCAN and HISS", "not inverted": "r²SCAN"}, "range_of_λ_among_the_hybrids_as_percent_of_its_mean": 29}, "atoms_in_HSE06": {"orbital_that_takes_the_carrier": "By Löwdin's projections at x = 0.5 and one k-point, which can make like atoms differ, it has 12% on Sn3 (mostly s), 10% on Sn2 (mostly s) and 8% on Sn4 (mostly s), and 25% on the half of the atoms that is furthest from the defect.", "bonds_and_near_distances_that_change_most_Å_from_+7_to_+6": ["Sn5–O4 2.633 → 2.451", "O9–Sn7 2.253 → 2.148", "O2–Sn6 2.494 → 2.405", "Sn1–O10 2.632 → 2.553", "O4–Sn3 2.215 → 2.273", "O11–Sn3 1.944 → 1.986"], "columns": "atom | place at x = 0, in Å from the defect's middle | move to x = 1, in Å | moments at x = 0 and 1, in μB | Bader charges likewise", "nearest_atoms": ["Sn1 | -0.05 -2.65 -0.42 | -0.02 -0.07 0.00 | 0.00 0.00 | 2.52 2.52", "P1 | -0.50 0.74 -0.32 | -0.03 -0.05 -0.05 | 0.00 0.01 | 3.86 3.85", "O1 | 1.03 0.77 -0.29 | -0.04 -0.02 -0.05 | 0.00 0.02 | -1.51 -1.51", "O2 | -1.01 0.18 -1.66 | -0.02 -0.07 -0.05 | 0.00 0.00 | -1.50 -1.50", "O3 | -1.05 0.05 0.94 | -0.01 -0.02 -0.02 | 0.00 0.00 | -1.50 -1.50", "O4 | -1.19 2.16 -0.20 | -0.10 -0.07 -0.11 | 0.00 0.02 | -1.50 -1.50", "O5 | -1.93 -2.38 -0.44 | -0.01 0.01 0.00 | 0.00 0.00 | -1.23 -1.24", "O6 | 0.84 -1.95 1.19 | -0.02 -0.02 -0.01 | 0.00 0.00 | -1.27 -1.27", "O7 | 0.81 -1.95 -2.04 | -0.01 -0.02 0.01 | 0.00 0.00 | -1.26 -1.27", "O8 | 1.24 -4.18 -0.43 | 0.03 -0.02 0.00 | 0.00 0.00 | -1.29 -1.29", "Sn2 | -0.39 3.90 2.91 | 0.07 -0.06 -0.07 | 0.00 0.14 | 2.58 2.43", "Sn3 | -0.18 4.10 -0.59 | 0.08 -0.08 0.09 | 0.00 0.18 | 2.58 2.36", "Sn4 | 2.51 1.34 1.25 | -0.10 0.07 -0.01 | 0.00 0.11 | 2.58 2.48", "O9 | -1.06 4.57 1.13 | -0.07 0.05 0.00 | 0.00 0.07 | -1.25 -1.26", "O10 | -1.02 -4.60 1.06 | 0.02 0.01 -0.02 | 0.00 0.00 | -1.31 -1.32", "Sn5 | -2.80 1.38 -2.12 | 0.00 0.03 0.01 | 0.00 0.01 | 2.61 2.61", "Sn6 | -0.10 -1.03 -3.64 | -0.01 0.01 0.02 | 0.00 0.01 | 2.64 2.64", "O11 | -1.24 4.69 -2.10 | 0.06 -0.01 0.07 | 0.00 0.00 | -1.28 -1.29", "Sn7 | -2.62 6.20 1.16 | 0.02 -0.01 0.00 | 0.00 0.02 | 2.65 2.64"]}, "curves_in_HSE06": {"columns": "x | Q in u½Å | the cell's energy in eV above its own minimum, of P_O(+7) | of P_O(+6). Brackets mark a point that the curve leaves out, as one charge's electrons are changing their state there or before it, and a dash one that wasn't obtained.", "points": ["-2.14 | -6.84 | 2.600 | (2.965)", "-1.57 | -5.01 | 1.398 | (1.769)", "-1.02 | -3.26 | 0.597 | (0.959)", "-0.49 | -1.56 | 0.138 | (0.457)", "0.00 | 0.00 | 0.000 | (0.209)", "0.25 | 0.80 | 0.037 | (0.130)", "0.50 | 1.60 | 0.147 | 0.067", "0.75 | 2.40 | 0.332 | 0.020", "1.00 | 3.20 | 0.594 | 0.000", "1.69 | 5.41 | 1.713 | 0.225", "2.10 | 6.71 | 2.644 | 0.625", "2.58 | 8.26 | 4.004 | 1.415", "3.08 | 9.86 | (5.612) | 2.612"]}, "host_crystal": {"primitive_cell_Å": ["0.0000 0.0000 3.2007", "4.7596 0.0000 0.0000", "0.0000 4.7596 0.0000"], "supercell_matrix": [[-2, 2, -1], [2, -1, -2], [-2, -2, 1]], "nearest_image_Å": 12.4, "means_over_directions_in_r²SCAN": {"optical_permittivity": 4.12, "static_permittivity": 11.2, "mean_longitudinal_optical_phonon_meV": 79}, "masses_of_one_band_and_valley_in_HSE06": {"electron": {"density_of_states": 0.23, "harmonic_mean": 0.23}, "hole": {"density_of_states": 1.4, "harmonic_mean": 1.4}}}, "notes_on_the_results": {"notes_with_values_in_HSE06_unless_they_name_another_method": ["In P_O(+7), P has left its site.", "This P_O(+6) lies 0.28 eV above the lowest that was found at that charge, and so is metastable. The level between the two charges' lowest states is at 1.09 eV from the valence band's edge.", "In P_O(+6), P has left its site.", "P_O(+6) is never the lowest charge (a negative U), by at least 0.74 eV: +7 and +5 are equal at 0.35 eV from the valence band's edge.", "In HSE06, DD-r²SCAN, HISS and r²SCAN the charge correction of P_O(+7) is large or fits poorly, so the level is less sure.", "In HSE06, DD-r²SCAN, HISS and r²SCAN the charge correction of P_O(+6) is large or fits poorly, so the level is less sure."]}, "run_times": ["HSE06 relaxation and search for lower electronic states in our DFT code, 4 runs (120 atoms): 18 to 29 s each on one H100.", "HSE06 in our DFT code: both charges' relaxations, the points of both curves, and the searches for lower electronic states (120 atoms): 134 s on one H100.", "HSE06 relaxation of the perfect supercell, and band edges in the primitive cell, in our DFT code (120 atoms): 16 s on one H200.", "HSE06 electron–phonon couplings with the band edges in our DFT code (120 atoms): 68 s on one H100.", "DD-r²SCAN in our DFT code: both charges' relaxations, the points of both curves, and the searches for lower electronic states (120 atoms): 179 s on one H100.", "DD-r²SCAN relaxation of the perfect supercell, and band edges in the primitive cell, in our DFT code (120 atoms): 12 s on one H200.", "HISS in our DFT code: both charges' relaxations, the points of both curves, and the searches for lower electronic states (120 atoms): 248 s on one H100.", "HISS relaxation of the perfect supercell, and band edges in the primitive cell, in our DFT code (120 atoms): 22 s on one H200.", "r²SCAN in our DFT code: both charges' relaxations, the points of both curves, and the searches for lower electronic states (120 atoms): 464 s on 32 vCPUs (AMD EPYC 9755).", "r²SCAN relaxation of the perfect supercell, and band edges in the primitive cell, in our DFT code (120 atoms): 14 s on 32 vCPUs (Intel Xeon)."]}